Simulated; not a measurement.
{"formula": "InCrCl2F", "space_group": "P4/mmm", "property": "magnetic ground state among collinear orders", "method": {"name": "r²SCAN+U (U = 1 eV on Cr)", "program": "dft", "known_error": "On oxides and halides with a U in our tests, it told rightly whether a magnet has a net moment or is an antiferromagnet in 158 of 184, missed measured ordered moments by 0.3 μB on average, and gave an order to 10 of 11 that really have none. Its competing phases and elements may have used any of our builds. Put on one zero, their energies agreed within 0.13 meV per atom in nine of ten, but about one magnetic run in fifty ended in another state."}, "notes": ["The moments are spins alone, and a site's is that within a sphere whose radius is about 0.4 of its atom's shortest bond.", "In our tests on five chlorides and bromides, the gap in r²SCAN with a U was up to 1.5 eV too narrow. We have tested no fluoride, whose gap may be several eV too narrow."], "caution": "Some of these results are doubtful; see the notes after them.", "values": {"magnetic_order": "antiferromagnetic", "kind_of_order_is_decided_in_this_method": true, "net_moment_μB_per_formula_unit": 0.0, "site_moments_μB": {"Cr": [3.08, -3.08]}, "list_of_orders": [{"order": "the ground state's order (spins opposed in all of the Cr–Cr pairs at 3.93 Å and none at 5.21 Å)", "energy_meV_per_magnetic_atom": -17.6}, {"order": "spins opposed in all of the Cr–Cr pairs at 3.93 Å and half at 5.21 Å", "energy_meV_per_magnetic_atom": -15.8}, {"order": "spins opposed in all of the Cr–Cr pairs at 3.93 Å and all at 5.21 Å", "energy_meV_per_magnetic_atom": -5.4}, {"order": "parallel spins", "energy_meV_per_magnetic_atom": 0}]}, "structure": {"cell": {"a": 5.218, "c": 3.917}, "sites": [["In", "1a", 0, 0, 0], ["Cr", "1d", 0.5, 0.5, 0.5], ["Cl", "2e", 0, 0.5, 0.5], ["F", "1c", 0.5, 0.5, 0]], "relaxed_in": "r²SCAN+U (U = 1 eV on Cr)", "starting_structure": "a calculated one from the Alexandria database"}, "ground_state": {"method": "r²SCAN+U", "program": "dft", "energy_above_hull_meV_per_atom": 23}, "notes_on_the_results": {"notes": ["By their coarse meshes of k-points, the list's energies can be several meV off.", "Spins are opposed in all of the Cr–Cr pairs at 3.92 Å and in none at 5.22 Å. The spins form alternating (001) layers, 3.9 Å apart. The pairs that Cl or F bridges at over 140° are Cr–F–Cr at 3.92 Å (180°), all opposed; and Cr–Cl–Cr at 5.22 Å (180°), all parallel.", "This is the lowest state found from six collinear starts. The list's distances and energies, per Cr, are from rougher runs with fewer k-points, on the structure relaxed from parallel spins. With the two compared states relaxed and with the full k-points, this state lies 18.3 meV per Cr below parallel spins. The list leaves out further states, from +2.1 up.", "The electrons with a U may settle in several states, and this is the lowest that a search found in this cell."]}}